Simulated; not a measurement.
{"material": "GaSe on HfS₂", "family": "stacked monolayers of unlike semiconductors", "design": {"first": "HfS2", "second": "GaSe"}, "what": "The band offsets of one monolayer on another. The barrier for an electron is the second sheet's conduction edge less the first's, and for a hole the first's valence edge less the second's. Where a sheet's two faces are of different elements, the one named last faces the other sheet. A polar sheet's free structure may be given either way up. No sheet's stability was tested. Structures are Cartesian, in Å.", "method": "Each free sheet is relaxed in r²SCAN+rVV10 within its structure type, after a rough relaxation in PBEsol. Its band edges against the vacuum are HSE06's, with r²SCAN's shift by spin–orbit coupling. A slightly strained common cell, relaxed in r²SCAN+rVV10, adds the dipole that joining makes. It stands for a twisted or incommensurate stack, on which the spacing and binding depend. The sheets' mixing of states and screening of each other are left out, as are excitons, and an alloy is one ordered cell. All is in VASP, without spin polarisation.", "check_against_measurements": {"summary": "No barrier for electrons was scored against a measurement in this family. Five between dichalcogenides of Mo, W or Pt were missed by 0.07 eV on average (Baranowski 2017, Li 2021, Catanzaro 2023, Zhao 2024, Zhang 2025). The one that was found for another sheet, from MoS₂ into BN, is converted from two measurements for holes that disagree (Xing 2020, Huberich 2026), and the calculation is 1.3 eV under their mean. The barrier for holes failed its check, mostly through doubtful measurements that it missed by up to 2.8 eV, as from WSe₂ into SnS₂ (Zribi 2019). It was 0.4 to 0.5 eV too small into BN from three dichalcogenides (Ulstrup 2019, Sushko 2020, Magorrian 2022), and 0.4 too large from MoSe₂ into PbI₂ (Xiao 2020). From WS₂ into GaS it is 0.97 eV, against 0.58 for stoichiometric GaS and 0.92 for a sulphur-poor film (Lu 2021). The least change below is a guess from those misses. No binding energy was checked.", "properties": {"barrier for electrons": {"bar": "unchecked", "least_change_taken_as_resolved": "0.6 eV"}}, "failed": {"barrier for holes": "an error in a change of 1.12 eV, against a bar of 0.35 and 1.07 for predicting no change, mostly through three doubtful measurements among nine"}}, "caution": "Some of these results are doubtful; see the notes after them.", "first": {"name": "HfS2", "formula": "HfS2", "structure_type": "octahedra, like CdI₂", "edges_against_the_facing_vacuum_eV": {"r2SCAN": {"valence": -6.692, "conduction": -5.065}, "HSE06": {"valence": -6.999, "conduction": -4.911}, "HSE06_with_spin_orbit_shift": {"valence": -6.925, "conduction": -4.918}}, "edges_in_this_cell's_zone": ["Γ", "M"], "gap_eV": 2.007, "least_direct_gap_eV": 2.883, "vacuum_rise_from_far_to_facing_side_eV": 0.0, "before_relaxing": {"symbols": ["S", "Hf", "S"], "cell": [[3.6465, 0.0, 0.0], [-1.82325, 3.157962, 0.0], [0.0, 0.0, 16.877623]], "positions": [[-0.0, 2.105308, 7.0], [0.0, 0.0, 8.438812], [1.82325, 1.052654, 9.877623]]}, "relaxed": {"symbols": ["S", "Hf", "S"], "cell": [[3.628752, 0.0, 0.0], [-1.814376, 3.142591, 0.0], [0.0, 0.0, 16.875097]], "positions": [[-0.0, 2.095061, 7.0], [-0.0, 0.0, 8.437548], [1.814376, 1.04753, 9.875097]]}}, "second": {"name": "GaSe", "formula": "GaSe", "structure_type": "like GaSe, with pairs of bonded cations", "edges_against_the_facing_vacuum_eV": {"r2SCAN": {"valence": -6.069, "conduction": -3.491}, "HSE06": {"valence": -6.356, "conduction": -3.353}, "HSE06_with_spin_orbit_shift": {"valence": -6.333, "conduction": -3.35}}, "edges_in_this_cell's_zone": ["0.28 Å⁻¹ from Γ", "Γ"], "gap_eV": 2.983, "least_direct_gap_eV": 3.05, "vacuum_rise_from_far_to_facing_side_eV": 0.0, "before_relaxing": {"symbols": ["Se", "Ga", "Ga", "Se"], "cell": [[3.7268, 0.0, 0.0], [-1.8634, 3.227503, 0.0], [0.0, 0.0, 18.655148]], "positions": [[0.0, 2.151669, 7.0], [0.0, 0.0, 8.107574], [0.0, 0.0, 10.547574], [0.0, 2.151669, 11.655148]]}, "relaxed": {"symbols": ["Se", "Ga", "Ga", "Se"], "cell": [[3.751026, 0.0, 0.0], [-1.875513, 3.248484, 0.0], [0.0, 0.0, 18.760122]], "positions": [[-0.0, 2.165656, 7.0], [-0.0, 0.0, 8.164081], [-0.0, 0.0, 10.596041], [-0.0, 2.165656, 11.760122]]}}, "alignment": "type II, with electrons in HfS₂ and holes in GaSe, 1.47 eV apart", "barriers_from_first_into_second_eV": {"electron": 1.509, "hole": -0.533}, "stack": {"principal_strains": [[0.017, 0.017], [-0.0162, -0.0162]], "spacing_A": 3.489, "rigid_binding_meV_per_A2": 13.0, "rise_of_second_sheet_by_the_dipole_eV": -0.059, "before_relaxing": {"symbols": ["S", "Hf", "S", "S", "Hf", "S", "S", "Hf", "S", "S", "Hf", "S", "S", "Hf", "S", "S", "Hf", "S", "S", "Hf", "S", "Se", "Ga", "Ga", "Se", "Se", "Ga", "Ga", "Se", "Se", "Ga", "Ga", "Se", "Se", "Ga", "Ga", "Se", "Se", "Ga", "Ga", "Se", "Se", "Ga", "Ga", "Se", "Se", "Ga", "Ga", "Se"], "cell": [[9.763868, 0.0, 0.0], [-4.881934, 8.455758, 0.0], [0.0, 0.0, 24.974219]], "positions": [[4.184515, 0.80531, 7.0], [6.276772, 1.207965, 8.437548], [4.881934, 2.818586, 9.875097], [3.487095, 4.429207, 7.0], [5.579353, 4.831862, 8.437548], [4.184515, 6.442483, 9.875097], [0.697419, 2.013276, 7.0], [2.789676, 2.415931, 8.437548], [1.394838, 4.026552, 9.875097], [2.789676, 8.053103, 7.0], [0.0, 0.0, 8.437548], [8.36903, 1.610621, 9.875097], [-1e-06, 5.637172, 7.0], [2.092257, 6.039827, 8.437548], [0.697419, 7.650448, 9.875097], [6.974191, 3.221241, 7.0], [-0.697419, 3.623896, 8.437548], [-2.092257, 5.234517, 9.875097], [-3.487096, 6.845138, 7.0], [-1.394839, 7.247793, 8.437548], [2.092258, 0.402655, 9.875097], [2.402257, 5.404517, 17.974219], [1.704838, 7.417793, 16.810138], [1.704838, 7.417793, 14.378178], [2.402257, 5.404517, 13.214097], [5.191934, 2.988586, 17.974219], [4.494515, 5.001862, 16.810138], [4.494515, 5.001862, 14.378178], [5.191934, 2.988586, 13.214097], [7.981611, 0.572655, 17.974219], [7.284191, 2.585931, 16.810138], [7.284191, 2.585931, 14.378178], [7.981611, 0.572655, 13.214097], [-1.084838, 4.196552, 17.974219], [-1.782258, 6.209827, 16.810138], [-1.782258, 6.209827, 14.378178], [-1.084838, 4.196552, 13.214097], [1.704838, 1.780621, 17.974219], [1.007419, 3.793896, 16.810138], [1.007419, 3.793896, 14.378178], [1.704838, 1.780621, 13.214097], [-0.387419, 7.820448, 17.974219], [3.797096, 1.377965, 16.810138], [3.797096, 1.377965, 14.378178], [-0.387419, 7.820448, 13.214097], [5.889353, 6.612483, 17.974219], [0.31, 0.17, 16.810138], [0.31, 0.17, 14.378178], [5.889353, 6.612483, 13.214097]]}, "relaxed": {"symbols": ["S", "Hf", "S", "S", "Hf", "S", "S", "Hf", "S", "S", "Hf", "S", "S", "Hf", "S", "S", "Hf", "S", "S", "Hf", "S", "Se", "Ga", "Ga", "Se", "Se", "Ga", "Ga", "Se", "Se", "Ga", "Ga", "Se", "Se", "Ga", "Ga", "Se", "Se", "Ga", "Ga", "Se", "Se", "Ga", "Ga", "Se", "Se", "Ga", "Ga", "Se"], "cell": [[9.763868, 0.0, 0.0], [-4.881934, 8.455758, 0.0], [0.0, 0.0, 25.119966]], "positions": [[4.183812, 0.802873, 7.001282], [6.277862, 1.206774, 8.408773], [4.879949, 2.817053, 9.807552], [3.484998, 4.430288, 7.001824], [5.579746, 4.833752, 8.411468], [4.183802, 6.444218, 9.826599], [0.697386, 2.013048, 7.001125], [2.787376, 2.415583, 8.410601], [1.392346, 4.024919, 9.826227], [2.791835, 8.05227, 7.000822], [0.000338, -0.00052, 8.413842], [8.371383, 1.614824, 9.82009], [0.000218, 5.636878, 7.003618], [2.093145, 6.039226, 8.411876], [0.70328, 7.649571, 9.819649], [6.975215, 3.223705, 7.001731], [-0.696978, 3.624438, 8.411337], [-2.094232, 5.23852, 9.823903], [-3.488027, 6.845327, 7.0], [-1.395327, 7.247762, 8.411933], [2.092178, 0.397853, 9.824732], [2.401821, 5.40482, 18.119966], [1.704684, 7.414967, 16.926585], [1.703513, 7.413353, 14.50166], [2.401901, 5.405214, 13.30327], [5.193261, 2.988762, 18.112116], [4.49053, 5.004771, 16.92645], [4.489446, 5.009324, 14.501834], [5.195869, 2.990588, 13.328113], [7.981629, 0.571606, 18.114929], [7.288735, 2.587239, 16.925587], [7.293349, 2.586798, 14.50343], [7.978535, 0.566682, 13.312768], [-1.083547, 4.197644, 18.116472], [-1.787943, 6.210105, 16.926974], [-1.791199, 6.208901, 14.500285], [-1.080107, 4.195044, 13.308769], [1.705592, 1.781866, 18.118537], [1.010349, 3.794585, 16.926758], [1.011451, 3.79541, 14.50134], [1.705109, 1.786458, 13.305351], [-0.387422, 7.817755, 18.117352], [3.797214, 1.372454, 16.928123], [3.794647, 1.37125, 14.502536], [-0.393368, 7.817703, 13.311161], [5.887358, 6.612879, 18.118239], [0.312336, 0.172868, 16.927443], [0.313509, 0.172905, 14.498367], [5.888858, 6.613543, 13.302084]]}}, "notes_on_the_results": {"warnings": ["One barrier is too near zero for this method to settle the type of alignment."]}, "run_times": ["r²SCAN+rVV10 relaxation of a free sheet in VASP, on 9×9 k-points, 2 runs (3 to 4 atoms): 265 to 320 s each on 16 vCPUs (AMD EPYC, Intel Xeon).", "r²SCAN and HSE06 bands of a free sheet in VASP, on 18×18 k-points (3 atoms): 206 s on 16 vCPUs (Intel Xeon).", "r²SCAN bands of a free sheet with spin–orbit coupling in VASP, on 36×36 k-points (3 atoms): 525 s on 16 vCPUs (AMD EPYC).", "r²SCAN and HSE06 bands of a free sheet in VASP, on 12×12 k-points (4 atoms): 232 s on 16 vCPUs (AMD EPYC).", "r²SCAN bands of a free sheet with spin–orbit coupling in VASP, on 24×24 k-points (4 atoms): 278 s on 16 vCPUs (AMD EPYC).", "r²SCAN+rVV10 search for the stack's spacing in VASP, on 3×3 k-points (49 atoms): 2,701 s on 16 vCPUs (Intel Xeon).", "r²SCAN+rVV10 relaxation of the stack in VASP, on 3×3 k-points (49 atoms): 2,801 s on 16 vCPUs (Intel Xeon).", "r²SCAN+rVV10 energy and dipole of the stack in VASP, on 3×3 k-points (49 atoms): 1,110 s on 16 vCPUs (Intel Xeon).", "r²SCAN+rVV10 energy and dipole of the stack's lower sheet in VASP, on 3×3 k-points (21 atoms): 775 s on 16 vCPUs (AMD EPYC).", "r²SCAN+rVV10 energy and dipole of the stack's upper sheet in VASP, on 3×3 k-points (28 atoms): 741 s on 16 vCPUs (AMD EPYC)."]}